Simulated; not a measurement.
{"material": "amorphous Zn₀.₉Al₀.₁O₀.₇₆N₀.₁₉ on Si", "family": "amorphous insulators on silicon, germanium and other cubic channels", "design": {"channel": "Si", "host": "Zn", "guest": "Al", "share": 0.1, "nitrogen": 0.2}, "what": "one cell of amorphous Zn₀.₉Al₀.₁O₀.₇₆N₀.₁₉", "formula": "Al7Zn63N13O54", "method": "Quenched from the melt with the learned potential PET-MAD, which also gave the vibrations, and relaxed with its cell in r²SCAN (our DFT code). The gap with vibrations is from one snapshot, so its difference from the gap at rest is noisy. A gap is at Γ. It passes over one filled level for every 20 anions, and up to as many empty ones that are spread over fewer than ten atoms. The optical permittivity is from r²SCAN in VASP.", "check_against_measurements": {"summary": "This method failed its check, against internal photoemission from one group on 12 channels and photoemission from seven groups on silicon. Between channels, a change in the insulator's conduction edge over the channel's valence edge was 0.68 eV off (root mean square), where 0.5 was allowed and predicting no change gives 0.70. A change of insulator was 0.69 eV off for electrons, against 0.64, and 0.87 for holes, against 0.92. Without silica, both were about twice as far off as predicting no change. Against internal photoemission, the conduction edges of insulators other than silica lay 0.5 eV too low on silicon, on average, and 0.5 eV too high on germanium. Barriers for holes were 0.7 eV too high on average, and Al₂O₃'s and HfO₂'s on silicon 0.9 to 2.3 eV too high. Nine of the alloy channels weren't compared, SiGe among them. The channel's gap, which the barrier for electrons subtracts, is unchecked, as are the density, the permittivity and the bonds.", "properties": {}}, "caveats": ["By our own rule, a cell is partly crystallised if its cations' strongest Bragg peak is over half a perfect crystal's. Glassy ones have 0.15 to 0.4 of it, and some lie between.", "The hybrid's gaps of these glasses can miss those of real films by about 2 eV either way. Silica's is 9.9 eV against a measured 8.9 (Afanas'ev and Stesmans, 2000)."], "quench_ps": 15.0, "partly_crystallised": false, "density_g_cm3": 4.901, "optical_permittivity_zz": 4.59, "gap_ev": {"r2scan": 1.293, "hse06": 2.335, "dielectric_dependent_pbe0": 2.776, "dielectric_dependent_pbe0_with_vibrations": 2.441}, "cations": {"Al": {"anions_around": 4.0, "median_bond_angstrom": 1.767}, "Zn": {"anions_around": 3.635, "median_bond_angstrom": 1.979}}, "largest_force_left_ev_angstrom": 0.014, "structure_from_learned_potential": {"lattice_angstrom": [[12.309, 0.0, 0.0], [0.0, 12.309, 0.0], [0.0, 0.0, 12.309]], "sites_fractional": [["Zn", 0.8017, 0.0071, 0.6856], ["O", 0.392, 0.102, 0.7101], ["Zn", 0.3774, 0.2038, 0.8414], ["O", 0.3696, 0.4672, 0.6299], ["O", 0.0771, 0.6387, 0.3386], ["Zn", 0.0966, 0.3693, 0.4766], ["O", 0.4981, 0.0956, 0.481], ["Zn", 0.6607, 0.132, 0.3203], ["Zn", 0.6205, 0.0966, 0.8561], ["O", 0.7434, 0.8416, 0.0068], ["N", 0.2774, 0.1075, 0.3159], ["Zn", 0.9305, 0.6101, 0.2988], ["Zn", 0.9333, 0.0182, 0.2546], ["Zn", 0.2449, 0.5873, 0.5684], ["N", 0.208, 0.4757, 0.4719], ["O", 0.375, 0.0151, 0.0956], ["Zn", 0.4038, 0.6055, 0.8996], ["Zn", 0.1537, 0.9996, 0.3671], ["O", 0.5687, 0.2857, 0.6032], ["Zn", 0.8351, 0.9229, 0.9144], ["N", 0.9053, 0.9128, 0.7801], ["O", 0.311, 0.931, 0.8266], ["Zn", 0.6476, 0.8054, 0.8599], ["O", 0.609, 0.6418, 0.0946], ["Zn", 0.5639, 0.5008, 0.0772], ["N", 0.6772, 0.5132, 0.3578], ["O", 0.812, 0.2948, 0.1838], ["N", 0.7493, 0.1502, 0.4438], ["O", 0.9985, 0.23, 0.808], ["Zn", 0.7682, 0.0774, 0.0726], ["Zn", 0.4541, 0.3146, 0.1552], ["Zn", 0.8193, 0.0078, 0.4682], ["O", 0.5565, 0.9322, 0.8599], ["Al", 0.2806, 0.0068, 0.7061], ["O", 0.661, 0.0727, 0.6985], ["O", 0.2182, 0.8457, 0.1816], ["Zn", 0.2092, 0.2076, 0.2148], ["Zn", 0.4333, 0.734, 0.6438], ["Zn", 0.1761, 0.7574, 0.299], ["Zn", 0.9446, 0.2157, 0.1023], ["O", 0.4104, 0.8955, 0.3498], ["Zn", 0.6117, 0.6127, 0.734], ["Zn", 0.8117, 0.7939, 0.6991], ["Zn", 0.8724, 0.1814, 0.8762], ["Zn", 0.0218, 0.9747, 0.668], ["O", 0.3576, 0.2772, 0.4798], ["Zn", 0.4933, 0.7483, 0.083], ["Zn", 0.6612, 0.3919, 0.6515], ["Zn", 0.984, 0.3738, 0.8829], ["O", 0.9151, 0.0595, 0.1093], ["Zn", 0.5701, 0.3647, 0.884], ["N", 0.2799, 0.7218, 0.6223], ["Zn", 0.794, 0.5488, 0.4637], ["Zn", 0.2799, 0.4686, 0.1344], ["Al", 0.3393, 0.4444, 0.7669], ["Zn", 0.4306, 0.1739, 0.3571], ["Al", 0.5225, 0.8194, 0.3139], ["O", 0.7635, 0.7483, 0.2151], ["O", 0.2456, 0.1533, 0.9283], ["O", 0.3087, 0.3092, 0.1127], ["Zn", 0.1435, 0.5658, 0.9247], ["Zn", 0.3165, 0.9589, 0.2338], ["O", 0.5251, 0.2132, 0.8814], ["O", 0.1038, 0.4172, 0.9735], ["O", 0.1879, 0.5879, 0.0774], ["N", 0.7368, 0.6976, 0.7905], ["Zn", 0.4225, 0.8312, 0.876], ["Zn", 0.8255, 0.4203, 0.0767], ["Zn", 0.6391, 0.1505, 0.5562], ["Al", 0.7832, 0.7943, 0.3522], ["O", 0.2788, 0.3134, 0.7748], ["O", 0.0285, 0.0881, 0.3499], ["Zn", 0.1965, 0.8327, 0.5521], ["Zn", 0.309, 0.0111, 0.9608], ["O", 0.8005, 0.552, 0.0064], ["Zn", 0.662, 0.2531, 0.1539], ["O", 0.1463, 0.0496, 0.7279], ["Zn", 0.1168, 0.1445, 0.8441], ["Zn", 0.7954, 0.563, 0.8521], ["Zn", 0.2316, 0.1783, 0.4496], ["Zn", 0.8085, 0.2889, 0.4817], ["O", 0.7676, 0.0785, 0.9159], ["O", 0.4973, 0.8785, 0.6033], ["O", 0.8774, 0.3018, 0.9805], ["O", 0.092, 0.2421, 0.1246], ["Zn", 0.4146, 0.9612, 0.4913], ["Zn", 0.0702, 0.4693, 0.1249], ["Al", 0.349, 0.418, 0.4975], ["Zn", 0.996, 0.1569, 0.4872], ["O", 0.8528, 0.9182, 0.3427], ["O", 0.2603, 0.5543, 0.8153], ["O", 0.9573, 0.3202, 0.42], ["Zn", 0.7021, 0.8926, 0.1552], ["Zn", 0.9102, 0.362, 0.2851], ["Zn", 0.9873, 0.7698, 0.4778], ["O", 0.2861, 0.6265, 0.3033], ["Al", 0.1782, 0.5385, 0.34], ["O", 0.6613, 0.4636, 0.79], ["Zn", 0.7619, 0.6907, 0.0546], ["N", 0.8624, 0.6859, 0.4219], ["O", 0.1652, 0.4323, 0.2475], ["Zn", 0.6312, 0.8158, 0.5478], ["Zn", 0.2526, 0.7329, 0.0822], ["O", 0.9188, 0.0607, 0.5858], ["O", 0.4408, 0.4554, 0.8688], ["O", 0.5723, 0.6644, 0.5827], ["N", 0.3774, 0.7301, 0.9899], ["O", 0.9299, 0.491, 0.1969], ["Zn", 0.5722, 0.5795, 0.4585], ["N", 0.5451, 0.257, 0.2751], ["Zn", 0.0075, 0.7947, 0.7873], ["O", 0.5083, 0.6769, 0.3102], ["O", 0.6454, 0.827, 0.3884], ["Zn", 0.2149, 0.7003, 0.7577], ["Zn", 0.6593, 0.6223, 0.2475], ["N", 0.7896, 0.423, 0.5607], ["N", 0.1229, 0.2289, 0.5434], ["O", 0.4893, 0.7033, 0.7932], ["Zn", 0.1913, 0.2854, 0.0068], ["Zn", 0.4383, 0.2027, 0.5955], ["Zn", 0.8809, 0.4508, 0.6722], ["N", 0.6569, 0.0631, 0.1747], ["O", 0.1217, 0.8546, 0.4129], ["O", 0.9321, 0.4943, 0.7991], ["O", 0.434, 0.4931, 0.1776], ["O", 0.0426, 0.8188, 0.6204], ["O", 0.4422, 0.4856, 0.4097], ["O", 0.2759, 0.97, 0.5683], ["O", 0.5467, 0.8588, 0.1766], ["Zn", 0.5936, 0.3868, 0.3411], ["O", 0.77, 0.8819, 0.5763], ["Zn", 0.5224, 0.9874, 0.7095], ["Zn", 0.5177, 0.0224, 0.1282], ["Al", 0.4142, 0.572, 0.2964], ["O", 0.1025, 0.7068, 0.8591], ["Zn", 0.1895, 0.2602, 0.6697], ["O", 0.5918, 0.3554, 0.0513]]}, "structure_after_r2scan": {"lattice_angstrom": [[12.71, 0.02, -0.088], [0.02, 11.432, 0.444], [-0.088, 0.444, 12.501]], "sites_fractional": [["Zn", 0.7856, 0.019, 0.6901], ["O", 0.3992, 0.1048, 0.7214], ["Zn", 0.3932, 0.197, 0.8523], ["O", 0.3312, 0.4712, 0.6213], ["O", 0.0859, 0.6399, 0.2771], ["Zn", 0.0705, 0.3477, 0.4599], ["O", 0.4852, 0.0963, 0.4906], ["Zn", 0.6703, 0.1567, 0.2964], ["Zn", 0.6376, 0.0994, 0.8487], ["O", 0.7316, 0.8589, 0.014], ["N", 0.285, 0.1009, 0.3079], ["Zn", 0.9483, 0.5942, 0.3098], ["Zn", 0.9129, 0.9478, 0.2308], ["Zn", 0.2139, 0.5883, 0.5464], ["N", 0.1777, 0.4646, 0.4594], ["O", 0.4154, 0.005, 0.0817], ["Zn", 0.3587, 0.6073, 0.9047], ["Zn", 0.1528, 0.0081, 0.3056], ["O", 0.557, 0.3055, 0.5569], ["Zn", 0.8507, 0.9476, 0.9482], ["N", 0.8899, 0.9272, 0.8001], ["O", 0.3143, 0.9152, 0.8314], ["Zn", 0.6614, 0.8087, 0.8871], ["O", 0.6393, 0.6416, 0.1258], ["Zn", 0.5178, 0.5646, 0.0584], ["N", 0.6847, 0.4808, 0.3891], ["O", 0.7354, 0.3943, 0.1935], ["N", 0.7444, 0.1486, 0.4342], ["O", 0.0123, 0.1853, 0.8981], ["Zn", 0.7935, 0.1647, 0.0389], ["Zn", 0.4554, 0.3415, 0.1712], ["Zn", 0.7837, 0.9922, 0.4736], ["O", 0.5618, 0.9317, 0.8534], ["Al", 0.2868, 0.0094, 0.7124], ["O", 0.6475, 0.092, 0.6882], ["O", 0.2514, 0.8592, 0.1697], ["Zn", 0.2395, 0.2419, 0.2231], ["Zn", 0.4162, 0.7024, 0.6366], ["Zn", 0.1844, 0.7674, 0.2837], ["Zn", 0.0006, 0.1426, 0.089], ["O", 0.4396, 0.9047, 0.3541], ["Zn", 0.5969, 0.6005, 0.7544], ["Zn", 0.8068, 0.8001, 0.7388], ["Zn", 0.9141, 0.1173, 0.8063], ["Zn", 0.0336, 0.0497, 0.6025], ["O", 0.3057, 0.2557, 0.5277], ["Zn", 0.5401, 0.787, 0.0941], ["Zn", 0.6508, 0.3809, 0.6482], ["Zn", 0.9773, 0.3465, 0.9287], ["O", 0.9007, 0.0168, 0.0805], ["Zn", 0.538, 0.364, 0.8895], ["N", 0.2651, 0.7224, 0.6026], ["Zn", 0.8085, 0.5286, 0.4892], ["Zn", 0.2813, 0.484, 0.1191], ["Al", 0.291, 0.4243, 0.7512], ["Zn", 0.4359, 0.1444, 0.3442], ["Al", 0.5479, 0.8174, 0.3275], ["O", 0.8106, 0.8132, 0.2194], ["O", 0.2628, 0.1519, 0.9289], ["O", 0.323, 0.3199, 0.1029], ["Zn", 0.1261, 0.5759, 0.9236], ["Zn", 0.3569, 0.9684, 0.2244], ["O", 0.5336, 0.1829, 0.922], ["O", 0.102, 0.4216, 0.9922], ["O", 0.2448, 0.6144, 0.0242], ["N", 0.7178, 0.6875, 0.8073], ["Zn", 0.4435, 0.8169, 0.8643], ["Zn", 0.8506, 0.445, 0.0989], ["Zn", 0.6269, 0.1503, 0.5313], ["Al", 0.7964, 0.7843, 0.3612], ["O", 0.1877, 0.3214, 0.7401], ["O", 0.014, 0.0655, 0.2645], ["Zn", 0.1875, 0.8547, 0.5385], ["Zn", 0.3236, 0.9972, 0.9635], ["O", 0.8588, 0.5981, 0.0324], ["Zn", 0.641, 0.2949, 0.1255], ["O", 0.1592, 0.0722, 0.7156], ["Zn", 0.1439, 0.1786, 0.8302], ["Zn", 0.8167, 0.5906, 0.8884], ["Zn", 0.2416, 0.1192, 0.4584], ["Zn", 0.8331, 0.2481, 0.5355], ["O", 0.7814, 0.114, 0.8937], ["O", 0.496, 0.8627, 0.6158], ["O", 0.8942, 0.2894, 0.0566], ["O", 0.1165, 0.2302, 0.1269], ["Zn", 0.417, 0.9421, 0.4982], ["Zn", 0.0577, 0.3921, 0.1492], ["Al", 0.3169, 0.407, 0.4993], ["Zn", 0.9898, 0.1569, 0.3799], ["O", 0.8773, 0.9078, 0.3897], ["O", 0.2457, 0.547, 0.8161], ["O", 0.9286, 0.3061, 0.4144], ["Zn", 0.7104, 0.9493, 0.1422], ["Zn", 0.8218, 0.3783, 0.3214], ["Zn", 0.9839, 0.8005, 0.4696], ["O", 0.2862, 0.6304, 0.3133], ["Al", 0.1777, 0.533, 0.3212], ["O", 0.6283, 0.4353, 0.7842], ["Zn", 0.7805, 0.7128, 0.0977], ["N", 0.8813, 0.666, 0.4262], ["O", 0.1887, 0.4172, 0.2375], ["Zn", 0.6305, 0.7997, 0.5696], ["Zn", 0.3103, 0.749, 0.0837], ["O", 0.9004, 0.13, 0.645], ["O", 0.392, 0.3646, 0.8338], ["O", 0.5644, 0.6432, 0.5935], ["N", 0.4414, 0.7178, 0.0058], ["O", 0.9434, 0.4569, 0.2303], ["Zn", 0.5945, 0.582, 0.4638], ["N", 0.537, 0.2546, 0.2827], ["Zn", 0.0116, 0.8401, 0.7622], ["O", 0.511, 0.6688, 0.3419], ["O", 0.6664, 0.8111, 0.4072], ["Zn", 0.1981, 0.6957, 0.7347], ["Zn", 0.6642, 0.5404, 0.2453], ["N", 0.7957, 0.3973, 0.5951], ["N", 0.0969, 0.1699, 0.4957], ["O", 0.4558, 0.6683, 0.7893], ["Zn", 0.2088, 0.2842, 0.0047], ["Zn", 0.4373, 0.2075, 0.5964], ["Zn", 0.857, 0.428, 0.7197], ["N", 0.6752, 0.1211, 0.137], ["O", 0.1243, 0.862, 0.3929], ["O", 0.9099, 0.4706, 0.8421], ["O", 0.4274, 0.5141, 0.187], ["O", 0.0388, 0.876, 0.6008], ["O", 0.4176, 0.4527, 0.4106], ["O", 0.2853, 0.9839, 0.5712], ["O", 0.5845, 0.8757, 0.2013], ["Zn", 0.5634, 0.361, 0.3994], ["O", 0.7592, 0.8819, 0.5996], ["Zn", 0.5237, 0.9879, 0.7048], ["Zn", 0.5378, 0.0949, 0.0656], ["Al", 0.4115, 0.5714, 0.3123], ["O", 0.0889, 0.7152, 0.8287], ["Zn", 0.1713, 0.2352, 0.6195], ["O", 0.5507, 0.4023, 0.038]]}, "run_times": ["r²SCAN and HSE06 on the channel's crystal in our DFT code (8 atoms): 26 s on 16 vCPUs (Intel Xeon).", "melt, quench and vibrations of the glass with PET-MAD, 6 runs (137 atoms): 1,464 to 2,942 s each on 4 vCPUs (AMD EPYC, Intel Xeon).", "r²SCAN relaxation of the glass in our DFT code, 6 runs (137 atoms): 277 to 1,744 s each on 16 vCPUs (Intel Xeon).", "levels of the glass in our DFT code, once with HSE06 and twice with dielectric-dependent PBE0, 6 runs (137 atoms): 796 to 1,626 s each on 16 vCPUs (Intel Xeon).", "melt and quench of the insulator on the channel with PET-MAD, 10 runs (259 atoms): 1,018 to 1,546 s each on 16 vCPUs (AMD EPYC, Intel Xeon).", "r²SCAN relaxation of the stack in our DFT code, 10 runs (259 atoms): 207 to 738 s each on 16 vCPUs (AMD EPYC, Intel Xeon)."]}